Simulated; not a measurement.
{"formula": "Rb4Mg3Br10", "space_group": "I4/mmm", "property": "spin–orbit splittings at the band edges", "method": {"name": "r²SCAN with spin–orbit coupling", "program": "dft", "known_error": "In our tests on 11 semiconductors with no atom heavier than tellurium, r²SCAN's split-off energies were typically 5% under the measured ones (in Carrier and Wei, arXiv:cond-mat/0403409), while its gaps are usually too narrow, and its spin splittings have had only one test against measurement (Sakano et al., arXiv:1205.3005)."}, "notes": ["The bands, and so the gap, were made self-consistent with spin–orbit coupling, with no atom moved.", "The crystal has an inversion, which with time reversal keeps every level twofold, so no band's spins are split.", "Coordinates of k are in the reciprocal axes of the conventional cell.", "The remaining notes are on the crystal's structure and ground state.", "The gap of a halide in r²SCAN+rVV10 is typically 25 to 35% too narrow, by our tests."], "values": {"r²SCAN_gap_without_the_coupling_eV": 3.9, "r²SCAN_gap_with_the_coupling_eV": 3.82, "valence_top_at": "zone-boundary point k = (0.5, 0.5, 0)", "conduction_bottom_at": "Γ", "valence_spin_splitting_meV": 0, "valence_spin_splitting_coefficient_α_eV_Å": 0, "conduction_spin_splitting_meV": 0, "conduction_spin_splitting_coefficient_α_eV_Å": 0}, "structure": {"cell": {"a": 5.285, "c": 37.904}, "sites": [["Rb", "4e", 0, 0, 0.2998], ["Rb", "4e", 0, 0, 0.4318], ["Mg", "2a", 0, 0, 0], ["Mg", "4e", 0, 0, 0.1416], ["Br", "4c", 0, 0.5, 0], ["Br", "4e", 0, 0, 0.0699], ["Br", "4e", 0, 0, 0.2106], ["Br", "8g", 0, 0.5, 0.138]], "relaxed_in": "r²SCAN+rVV10", "starting_structure": "a calculated one from the Alexandria database"}, "ground_state": {"method": "r²SCAN+rVV10", "program": "dft", "energy_above_hull_meV_per_atom": 14, "magnetic_order": "none"}, "notes_on_the_results": {"notes": ["Without the coupling, the valence edge at the zone-boundary point k = (0.5, 0.5, 0.5) has three levels within 44 meV. With it, the second pair of levels there lies 8.5 meV lower than the first, and the third 153 meV lower. The closest fit to one threefold level has a split-off energy of 145 meV. That doesn't count as a value, since without the coupling another level lies only 113 meV beyond them, and may be among those pairs.", "Without the coupling, the conduction edge isn't a threefold level that lies clear of the other bands, so it gets no split-off energy."]}, "run_times": {"this_property": ["r²SCAN single point, 2 runs (17 atoms): 10 s (25 k-points) and 26 s (81 k-points) on 4 vCPUs (Intel Xeon).", "r²SCAN single point with band energies (17 atoms, 25 k-points, bands at 30 k-points): 10 s on 16 vCPUs (Intel Xeon).", "r²SCAN single point with band energies (17 atoms, 25 k-points, bands at 12 k-points): 30 s on 4 vCPUs (Intel Xeon).", "r²SCAN+SOC single point with band energies (17 atoms, 25 k-points, with a search for the band edges over many further k-points): 23 s on 16 vCPUs (Intel Xeon).", "Together these used 13 vCPU-minutes."]}}